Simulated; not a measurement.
{"formula": "TlPaS3", "space_group": "R-3", "property": "orbital make-up of the electronic states", "method": {"name": "r²SCAN+rVV10, with Löwdin's projections of the states", "program": "our DFT code", "known_error": "In our tests on 61 crystals, our DFT code and VASP agreed within 0.05 eV on a centre and 1 point on a share nine times in ten, but another choice of orbitals often changes a share by 10 to 60% of itself, and typically moves a centre by 0.1 eV, or by 0.3 for an early metal's d and 0.7 for a metal's p."}, "notes": ["Our DFT code projects the states on free atoms' orbitals, made orthogonal by Löwdin's method, and our own script averages over energy, so counts and shares are approximate.", "A shell's centre is the mean energy of the middle 80% of its filled states, over all its element's atoms, and its marks are the means around their 10% and 90% points. Its count includes its share of the bonds, so a formally empty shell has one too.", "Energies are from the valence-band top, and states are counted down to −12 eV, or −17 for Tl 6s, Tl 6p, Pa 6d and S 3p. A shell may have gaps between its marks, so its centre is a mean and needn't be a level. Weight in a distant band can pull a mark far out, and the centre too.", "In reality the 5f states of Pa are much changed by spin–orbit coupling and by correlation, which are left out, so their figures are only a rough guide.", "The shares of the highest filled and the lowest empty state are means over any states that are degenerate with them. Those within 0.3 eV can differ, since a flatter band nearby can outweigh that state.", "The rest of the states lies in shells that aren't named, such as most elements' outer s, or in no orbital, as between the atoms. Most metals' empty p shells aren't projected on, so their neighbours' counts and shares take in part of that weight.", "The d shell of Pa is wide enough to take in part of the neighbours' states, so its weight in the filled states can be too high.", "These states are calculated without spin–orbit coupling, which would split Tl 6p.", "The remaining notes are on the crystal's structure and ground state.", "Few compounds of Pa have been made, so a missing competing phase is likelier than usual.", "Without spin–orbit coupling, a narrow gap in r²SCAN+rVV10 of a compound of Sb, Te, Hg or Tl can be too wide as well as too narrow.", "With spin–orbit coupling a gap in r²SCAN+rVV10 is usually too narrow, so it needn't be nearer the real one than the gap without."], "values": {"filled_shells": {"Tl 6s": {"electrons_per_atom": 1.9, "centre_eV": -4.13, "lower_mark_eV": -5.5, "upper_mark_eV": -0.8}, "Tl 6p": {"electrons_per_atom": 0.8, "centre_eV": null, "lower_mark_eV": null, "upper_mark_eV": -1.7}, "Pa 6d": {"electrons_per_atom": 2.7, "centre_eV": null, "lower_mark_eV": null, "upper_mark_eV": -1.9}, "Pa 5f": {"electrons_per_atom": 1.6, "centre_eV": -1.74, "lower_mark_eV": -3.6, "upper_mark_eV": -0.9}, "S 3p": {"electrons_per_atom": 4.4, "centre_eV": -2.34, "lower_mark_eV": -3.9, "upper_mark_eV": -1.2}}, "shares_within_0.3_eV_of_the_valence_band_top_percent": {"S 3p": 61, "Pa 5f": 18, "Tl 6s": 16, "Tl 6p": 1, "Pa 6d": 1, "the rest": 3}, "shares_within_0.3_eV_of_the_conduction_band_bottom_percent": {"Pa 5f": 92, "Pa 6d": 3, "S 3p": 2, "Tl 6p": 2, "the rest": 1}, "shares_of_the_highest_filled_state_percent": {"S 3p": 58, "Pa 5f": 21, "Tl 6s": 16, "Tl 6p": 1, "Pa 6d": 1, "the rest": 3}, "shares_of_the_lowest_empty_state_percent": {"Pa 5f": 91, "Tl 6p": 5, "S 3p": 3, "the rest": 1}}, "structure": {"cell": {"a": 7.067, "c": 20.502}, "sites": [["Tl", "6c", 0, 0, 0.1357], ["Pa", "6c", 0, 0, 0.3367], ["S", "18f", 0.0064, 0.3999, 0.9262]], "relaxed_in": "r²SCAN+rVV10", "starting_structure": "a calculated one from the Open Quantum Materials Database"}, "ground_state": {"method": "r²SCAN+rVV10", "program": "our DFT code", "energy_above_hull_meV_per_atom": 0, "magnetic_order": "none"}, "notes_on_the_results": {"notes": ["Part of Tl 6p lies far down, among the s bands, which pull its lower mark down to −12.0 eV, and can pull its centre too, which comes out at −4.32 eV, so neither is given as a value.", "Part of Pa 6d lies far down, among the s bands, which pull its lower mark down to −12.2 eV, and can pull its centre too, which comes out at −4.56 eV, so neither is given as a value."]}, "run_times": {"this_property": ["Our DFT code, r²SCAN+rVV10 single point with density of states (10 atoms, 5×5×5 k-mesh, 10×10×10 k-mesh for the density of states): 18 s on 16 vCPUs (AMD EPYC)."]}}